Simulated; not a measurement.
{"title": "HCl breaking the Si–Si chain bond of (*Si)(*SiH)₂SiF, on Si(110), with one H on each top Si atom", "sort": "cleavage of a chain bond", "process": "chemical etching, by neutral molecules or atoms in a vacuum, with no ions, light or solvent", "equation": "(*Si)(*SiH)₂SiF + HCl(g) → (*Si)(*SiH)SiClF + *SiH₂", "notation": "A star marks an atom that is bound to the rest of the solid, a dot a dangling bond, and (g) one molecule or atom in the gas.", "surface": "Si(110), with one H on each top Si atom. On the reacting Si atom, F took the place of H.", "molecules": ["HCl, hydrogen chloride"], "series": [{"series": "A molecule breaks one of a surface atom's bonds (the proton's relay: none; the surface: Si(110), with one H on each top Si atom; the site: 1; the bond: to *SiH (a chain bond); the atom's end groups: F; the atom's bonds to the solid: 3)", "what_changes": "the etchant", "here": "HCl"}, {"series": "A molecule breaks one of a surface atom's bonds (the etchant: HCl; the proton's relay: none; the surface: Si(110), with one H on each top Si atom; the site: 1; the atom's end groups: F; the atom's bonds to the solid: 3; the kind of bond: one to the solid)", "what_changes": "the bond", "here": "to *SiH (a chain bond)"}, {"series": "A molecule breaks one of a surface atom's bonds (the etchant: HCl; the proton's relay: none; the surface: Si(110), with one H on each top Si atom; the site: 1; the bond: to *SiH (a chain bond); the atom's bonds to the solid: 3)", "what_changes": "the atom's end groups", "here": "F"}, {"series": "A molecule breaks one of a surface atom's bonds (the etchant: HCl; the proton's relay: none; the atom's end groups: F; the atom's bonds to the solid: 3; the kind of bond: one to the solid)", "what_changes": "the surface and its site, and where an atom has unlike bonds the one that breaks", "here": "Si(110), with one H on each top Si atom; site 1; (*Si)(*SiH)₂SiF; bond to *SiH (a chain bond)"}, {"series": "A molecule breaks one of a surface atom's bonds (the etchant: HCl; the proton's relay: none; the surface: Si(110), with one H on each top Si atom; the site: 1; the atom's end groups at first: F; the kind of bond: one to the solid; the earlier steps' gas: HF)", "what_changes": "the number of earlier steps on that atom, and where an atom has unlike bonds the one that breaks", "here": "0, (*Si)(*SiH)₂SiF, bond to *SiH (a chain bond)"}], "method": {"slab": "The slab was cut from the bulk crystal, with 5 atomic layers and an H-capped back. The lowest layer and its H are held. For this record DFT relaxed all but the 24 held atoms of the slab's 84 (Si₆₀H₂₃F), in a periodic cell of 11.53 by 10.87 Å at 90° (1.25 nm²) that is 27.5 Å high. The cell's sides and the held atoms' places were set beforehand, with our DFT code, another plane-wave PAW code.", "dft": "Plane-wave PAW DFT in VASP 6.6.1, with a cutoff of 500 eV, a 2×2 mesh of k-points shifted from Γ by 0.5 and 0.5 of a step, Gaussian smearing of 0.01 eV and a dipole correction. Each gas is one molecule in a box, at the same cutoff. The PAW datasets are VASP's Cl_h, F_GW_new, H_GW and Si, whose projectors are applied in real space on slabs. Structures were converged on r²SCAN+rVV10's own forces, to 0.03 eV/Å unless a doubt says otherwise, by our optimiser, in which a learned potential only chooses the next point. Each energy is then a single point from a fresh start, with its total moment held at a whole number. Where a closed shell on a slab had orbitals that polarise easily, or a narrow gap, a start with opposed moments was tried too, and a triplet if that won, if the gap was narrow or, in r²SCAN+rVV10, if one atom had filled and empty levels close together. A molecule with a small gap was tried at other total moments. Other methods began from r²SCAN+rVV10's moments, and on a slab kept an open shell's total. The lowest state is given, and that search can miss a lower one. The values in HSE06-D3(BJ), rev-vdW-DF2 and RPBE are such single points on r²SCAN+rVV10's structures, and not those methods' own minima or saddles. RPBE has no dispersion term, so can put a state that dispersion binds, as it does a large adsorbed molecule, far too high. Short launches in RPBE start each run, seed its spins, and print the charges of r²SCAN+rVV10's orbitals, which they then hold still. Their energies and forces, of which VASP can warn, aren't used. HSE06's exact exchange is on VASP's coarser grid (PRECFOCK = Fast), which by an estimate puts about 1% of such cases off by 0.02 to 0.05 eV, or over 10% of a small value.", "search": "Paths were searched with the potential PET-MAD (PET-MAD-S 1.6, learned from r²SCAN without spin), with D3(BJ) added. From 2 choices of reacting atoms it relaxed 98 poses with the bonds half made, tried to climb from 4 of them to saddles, and drove the bonds from 10 other starts, and found 3 paths, repeats included. 2 of the lowest paths were then tried in DFT. The record gives one that runs downhill from the gas if there is one, and otherwise the lowest, preferring those without side reactions. Each saddle has a negative curvature in DFT, and was followed down on both sides. A lower path, or another reaction altogether, may exist. Any barrier between the gas and the path's start wasn't searched for in DFT. Beside those counts, a second search from 24 new starts, with another learned potential, offered DFT one further path. The lowest product was also sought by a second search, from new starts.", "clusters": "A value “on a cluster” is the slab's in HSE06-D3(BJ), plus the named method's less HSE06-D3(BJ)'s on H14ClFSi6, which is cut from each structure around the reacting atoms, with H on its 10 cut bonds. A gas is its own cluster. Those runs are PySCF's, all-electron and scalar-relativistic (X2C), with density fitting and no counterpoise correction. The functionals are in x2c-TZVPPall with added diffuse functions, and the VV10 and rVV10 terms are evaluated on densities that were converged without them. CCSD(T) is on restricted Hartree–Fock orbitals in x2c-TZVPPall, with a frozen core, and without the empty natural orbitals that MP2 and HSE06 hardly fill. MP2 adds those orbitals and the step to x2c-QZVPPall with diffuse functions, without extrapolating. Whatever the cluster leaves out, such as most of a molecule's binding by dispersion, stays the hybrid's. As a test of the cut, the change from r²SCAN+rVV10 to HSE06-D3(BJ) in the barrier differs by 0.02 eV between cluster and slab, or 1% of that value. In six steps of deposition, ωB97M-V's values on a cluster lay a mean 0.07 eV (6%) from its values on the whole slab in our DFT code, mostly binding more, and 0.19 eV (25%) for one adsorption.", "zero_point_terms": "They are harmonic, from the vibrations of 12 atoms at and around the reacting bonds, with all the others held. DFT's are from central differences of 0.03 Å, which soften the turning of an X–H, so that a free H₂'s or HF's reads up to about 200i cm⁻¹. "}, "known_errors": ["Where 17 saddles from the same search were set against experiments, mostly for small molecules on silicon and metals, r²SCAN+rVV10's energy from the gas was off by 0.38 eV on average (70% of their mean size), and too low in 16. Against seven measured activation energies of eliminations from silanes, halodisilanes and germanes in the gas, r²SCAN+rVV10 with zero-point terms was off by 0.18 eV on average (8%), and missed our mark on the changes between like reactions (0.28 eV off, or about 100% of their mean size). On those molecules ωB97M-V (7%) and CCSD(T) (5%) met our marks. The highest step of one atom's removal didn't predict the measured activation energies of eight whole etches of Si and SiO₂, and missed our mark. Three of those, all by halogens or their atoms, had a stage for which no path to a stable product was found, and the other five were off by 0.8 eV on average (about 80%). These checks, and any counts of repeated searches, are from calculations in our DFT code, another code. The quickest 26 of 28 steps that were searched afresh in both codes had the same sort of outcome, though in one a search found only a part of the path. Their r²SCAN+rVV10 barriers and other energies differed by a mean 0.018 eV (under 2%), and by at most 0.05 eV but for two reaction energies (0.13 and 0.28 eV), whose searches probably found different products. The other 2 weren't compared.", "In a random 44 steps with a whole barrier, a harder search from another seed moved that by a mean 0.04 eV (3%), and lowered no highest saddle by over 0.05 eV, but in two it found only a barrier 0.3 or 0.5 eV (5 or 48%) higher. Of eight with a partial or stray path, it lowered one by 1.05 eV (75% of those barriers' mean). Of 11 with no barrier, it gave a saddle in one. ", "Energies are electronic ones, extrapolated to no smearing, with no zero-point, thermal or entropy terms and no spin–orbit coupling. They hold for this slab and coverage, and the slab's size wasn't varied for this case."], "reacting_bonds": {"mechanism_searched": "The reacting Si atom gains Cl, and the Si atom from which it parts gains H.", "site_and_mechanism": "directly", "bonds_to_form": ["Si49–Cl85", "Si58–H86"], "bonds_to_break": ["Cl85–H86", "Si49–Si58"]}, "outcome": "One saddle was found on the path.", "values": [{"quantity": "barrier", "definition": "The energy of the saddle less that of the adsorbed complex. The path itself starts 0.10 eV above the latter, and no barrier between those two was calculated.", "eV": {"r²SCAN+rVV10": 1.68, "CCSD(T) on a cluster": 2.05, "HSE06-D3(BJ)": 1.84, "rev-vdW-DF2": 1.6, "RPBE": 1.86, "ωB97M-V on a cluster": 1.95}, "agreement": "The slab's 3 methods with dispersion span 0.24 eV, or 14% of r²SCAN+rVV10's value.", "zero_point_term_to_add_eV": {"r²SCAN+rVV10": -0.05}}, {"quantity": "saddle's energy from the gas", "definition": "The energy of the saddle less that of the reactants apart. It's negative where the saddle lies below the gas's level.", "eV": {"r²SCAN+rVV10": 1.46, "CCSD(T) on a cluster": 1.84, "HSE06-D3(BJ)": 1.6, "rev-vdW-DF2": 1.37, "RPBE": 1.84, "ωB97M-V on a cluster": 1.73}, "agreement": "The slab's 3 methods with dispersion agree on the sign, and span 0.23 eV, or 16% of r²SCAN+rVV10's value. RPBE, without dispersion, has the same sign as r²SCAN+rVV10.", "zero_point_term_to_add_eV": {"r²SCAN+rVV10": -0.01}}, {"quantity": "reverse barrier", "definition": "The energy of the saddle less that of the path's end.", "eV": {"r²SCAN+rVV10": 1.39, "CCSD(T) on a cluster": 1.71, "HSE06-D3(BJ)": 1.5, "rev-vdW-DF2": 1.26, "RPBE": 1.05, "ωB97M-V on a cluster": 1.74}, "agreement": "The slab's 3 methods with dispersion span 0.24 eV, or 17% of r²SCAN+rVV10's value.", "zero_point_term_to_add_eV": {"r²SCAN+rVV10": -0.08}}, {"quantity": "adsorption energy", "definition": "The energy of the adsorbed complex less that of the reactants apart. It's negative where the gas binds, before it reacts. Only places near the reacting sites were searched.", "eV": {"r²SCAN+rVV10": -0.22, "CCSD(T) on a cluster": -0.21, "HSE06-D3(BJ)": -0.24, "rev-vdW-DF2": -0.22, "RPBE": -0.01, "ωB97M-V on a cluster": -0.22}, "agreement": "The slab's 3 methods with dispersion agree on the sign, and span 0.02 eV, or 9% of r²SCAN+rVV10's value.", "zero_point_term_to_add_eV": {"r²SCAN+rVV10": 0.04}}, {"quantity": "reaction energy", "definition": "The energy of the path's end less that of the reactants apart. It's negative where the step releases energy. The product is the minimum in which this path ends, and may not be the lowest.", "eV": {"r²SCAN+rVV10": 0.07, "CCSD(T) on a cluster": 0.13, "HSE06-D3(BJ)": 0.1, "rev-vdW-DF2": 0.12, "RPBE": 0.8, "ωB97M-V on a cluster": 0.0}, "agreement": "The slab's 3 methods with dispersion agree on the sign, and span 0.05 eV. RPBE, without dispersion, has the same sign as r²SCAN+rVV10.", "zero_point_term_to_add_eV": {"r²SCAN+rVV10": 0.07}}], "rate_constants": {"about": "log₁₀ of rates in s⁻¹ over one saddle at one site, by harmonic transition-state theory. Each takes its method's energies, and r²SCAN+rVV10's quantum vibrations of the atoms that the zero-point terms cover, with those under 50 cm⁻¹ raised to that. The spread is that of the methods with dispersion. It isn't the whole error, since tunnelling, other paths, anharmonic motion and the other atoms' entropy are left out. None is given where a barrier is too low for the theory, or from a molecule that the method binds by under 3kT. They haven't been checked against measurements, and aren't rates of growth or etching.", "tables": [{"of": "From the gas over the saddle. It's for a free site and an ideal gas at 1 Torr, and holds while adsorbed molecules mostly desorb again. None is given where they would mostly fill the site.", "rates": [{"celsius": 25, "log10_per_second": {"r²SCAN+rVV10": -21.5, "CCSD(T) on a cluster": -28.0, "HSE06-D3(BJ)": -24.0, "rev-vdW-DF2": -20.2, "RPBE": -28.1, "ωB97M-V on a cluster": -26.3}, "spread_in_decades": 7.8}, {"celsius": 250, "log10_per_second": {"r²SCAN+rVV10": -11.0, "CCSD(T) on a cluster": -14.7, "HSE06-D3(BJ)": -12.4, "rev-vdW-DF2": -10.2, "RPBE": -14.8, "ωB97M-V on a cluster": -13.7}, "spread_in_decades": 4.5}, {"celsius": 600, "log10_per_second": {"r²SCAN+rVV10": -5.3, "CCSD(T) on a cluster": -7.5, "HSE06-D3(BJ)": -6.1, "rev-vdW-DF2": -4.8, "RPBE": -7.5, "ωB97M-V on a cluster": -6.9}, "spread_in_decades": 2.7}]}, {"of": "From the adsorbed complex over the saddle. The molecule can desorb instead, so this doesn't rank gases by how readily they react.", "rates": [{"celsius": 25, "log10_per_second": {"r²SCAN+rVV10": -15.6, "CCSD(T) on a cluster": -21.9, "HSE06-D3(BJ)": -18.4, "rev-vdW-DF2": -14.2, "RPBE": null, "ωB97M-V on a cluster": -20.2}, "spread_in_decades": 7.7}, {"celsius": 250, "log10_per_second": {"r²SCAN+rVV10": -3.8, "CCSD(T) on a cluster": -7.4, "HSE06-D3(BJ)": -5.4, "rev-vdW-DF2": -3.0, "RPBE": null, "ωB97M-V on a cluster": -6.5}, "spread_in_decades": 4.4}]}, {"of": "Backwards from the path's end over the saddle.", "rates": [{"celsius": 25, "log10_per_second": {"r²SCAN+rVV10": -9.2, "CCSD(T) on a cluster": -14.7, "HSE06-D3(BJ)": -11.1, "rev-vdW-DF2": -7.0, "RPBE": -3.4, "ωB97M-V on a cluster": -15.0}, "spread_in_decades": 8.0}, {"celsius": 250, "log10_per_second": {"r²SCAN+rVV10": 0.5, "CCSD(T) on a cluster": -2.6, "HSE06-D3(BJ)": -0.6, "rev-vdW-DF2": 1.8, "RPBE": 3.8, "ωB97M-V on a cluster": -2.8}, "spread_in_decades": 4.6}, {"celsius": 600, "log10_per_second": {"r²SCAN+rVV10": 5.7, "CCSD(T) on a cluster": 3.9, "HSE06-D3(BJ)": 5.1, "rev-vdW-DF2": 6.5, "RPBE": 7.7, "ωB97M-V on a cluster": 3.7}, "spread_in_decades": 2.8}]}]}, "notes": ["A separate search over sites and conformers found no product of this equation alone that lies more than 0.05 eV below this path's."], "states": {"about": "All of these are r²SCAN+rVV10's, unless a key names another method. An atom's number is its place in the cell, and a bonded neighbour is any atom within about 1.3 times the sum of the covalent radii, which at a saddle can be a mere contact. Energies count from the surface before the step, with any arriving gas far away. An imaginary wavenumber is from DFT's curvature along a direction that the optimiser's model gave, so its size is roughly a lower limit. Stiff vibrations are the harmonic ones above 1300 cm⁻¹, of the atoms around the reacting bonds alone. A slab's gap and edges are those of the whole thin slab at its k-points, surface states and underside included, so they aren't the material's own. Those points omit Γ, so they can overstate even the slab's gap, and serve only to compare states. Where a molecule has no bound empty level, its LUMO is a state of its box. The dipole is the whole cell's, and is positive where its positive end is on top. Bader's charges are left out where their basins were doubtful, and on a slab with covalent bonds between like atoms, where their signs can mislead. Hirshfeld's are on another scale, and are usually several times smaller. ", "in_order": [{"state": "the surface before the step", "is": "a minimum", "lengths_Å": {"Si49–Si58": 2.34}, "stiff_vibrations_per_cm": [2147, 2149, 2153], "bonded_neighbours_Å": {"Si49": "F84 1.62, Si58 2.34, Si56 2.34, Si46 2.35", "Si58": "H81 1.49, Si51 2.34, Si49 2.34, Si40 2.35"}, "hirshfeld_charges_e": {"Si49": 0.18, "Si58": 0.06}, "gap_eV": {"r²SCAN+rVV10": 2.08, "HSE06-D3(BJ)": 2.51}, "band_edges_from_the_vacuum_eV": {"r²SCAN+rVV10": {"highest_filled": -5.45, "lowest_empty": -3.37}, "HSE06-D3(BJ)": {"highest_filled": -5.69, "lowest_empty": -3.18}}, "dipole_e_Å": -0.1}, {"state": "the arriving gas", "is": "a molecule of HCl", "lengths_Å": {"Cl85–H86": 1.28}, "stiff_vibrations_per_cm": [2979], "bonded_neighbours_Å": {"Cl85": "H86 1.28", "H86": "Cl85 1.28"}, "hirshfeld_charges_e": {"Cl85": -0.11, "H86": 0.11}, "homo_lumo_gap_eV": {"r²SCAN+rVV10": 7.79, "HSE06-D3(BJ)": 8.3}}, {"state": "the adsorbed complex", "is": "a minimum off the path, the lowest that was found with the gas whole, which may lie at another site", "energy_eV": -0.22, "lengths_Å": {"Cl85–H86": 1.29, "H86–F84": 1.91, "Cl85–F84": 3.18}, "stiff_vibrations_per_cm": [2151, 2157, 2170, 2844], "bonded_neighbours_Å": {"F84": "Si49 1.64", "Cl85": "H86 1.29", "H86": "Cl85 1.29"}, "hirshfeld_charges_e": {"F84": -0.17, "Cl85": -0.11, "H86": 0.08}, "gap_eV": {"r²SCAN+rVV10": 2.08, "HSE06-D3(BJ)": 2.51}, "dipole_e_Å": -0.3}, {"state": "the path's start", "is": "a minimum", "energy_eV": -0.13, "lengths_Å": {"Si49–Cl85": 4.12, "Si58–H86": 2.99, "Cl85–H86": 1.29, "Si49–Si58": 2.35}}, {"state": "the saddle", "is": "a saddle", "energy_eV": 1.46, "lengths_Å": {"Si49–Cl85": 2.57, "Si58–H86": 1.69, "Cl85–H86": 1.86, "Si49–Si58": 2.72}, "angles_deg": {"H86–Cl85–Si49": 40, "Si58–Si49–Cl85": 82, "Cl85–H86–Si58": 158, "Si49–Si58–H86": 36}, "imaginary_wavenumber_per_cm": 469, "stiff_vibrations_per_cm": [1588, 2152, 2167, 2201], "bonded_neighbours_Å": {"Si49": "F84 1.61, H86 1.67, Si56 2.34, Si46 2.43, Si58 2.72, Cl85 2.57", "Si58": "H81 1.49, H86 1.69, Si51 2.33, Si40 2.34, Si49 2.72", "Cl85": "Si49 2.57", "H86": "Si49 1.67, Si58 1.69"}, "hirshfeld_charges_e": {"Si49": 0.24, "Si58": 0.12, "Cl85": -0.22, "H86": -0.03}, "gap_eV": {"r²SCAN+rVV10": 2.0, "HSE06-D3(BJ)": 2.43}, "dipole_e_Å": -0.52}, {"state": "the path's end", "is": "a minimum", "energy_eV": 0.07, "lengths_Å": {"Si49–Cl85": 2.09, "Si58–H86": 1.5, "Cl85–H86": 2.69, "Si49–Si58": 3.26}, "stiff_vibrations_per_cm": [2075, 2160, 2175, 2200], "bonded_neighbours_Å": {"Si49": "F84 1.63, Cl85 2.09, Si56 2.35, Si46 2.40", "Si58": "H81 1.49, H86 1.50, Si40 2.30, Si51 2.32", "Cl85": "Si49 2.09", "H86": "Si58 1.50"}, "hirshfeld_charges_e": {"Si49": 0.24, "Si58": 0.13, "Cl85": -0.08, "H86": -0.09}, "gap_eV": {"r²SCAN+rVV10": 2.05, "HSE06-D3(BJ)": 2.49}, "dipole_e_Å": -0.16}]}, "structures": {"about": "Positions in Å of the reacting groups and the atoms that hold them, with the vacuum along +z. The minima and saddles are r²SCAN+rVV10's. The slab is periodic in its plane, so two bonded atoms may be printed a cell apart.", "the path's start": "Si40 7.68 6.80 12.95; Si46 5.76 2.72 12.95; Si49 5.76 4.10 14.86; Si51 9.62 4.08 14.87; Si56 3.83 5.44 14.87; Si58 7.70 5.42 14.85; H81 7.72 6.32 16.05; F84 5.77 3.13 16.15; Cl85 5.80 5.96 18.53; H86 6.59 6.14 17.54", "the saddle": "Si40 7.64 6.79 12.91; Si46 5.81 2.82 13.01; Si49 5.59 4.04 15.10; Si51 9.64 4.02 14.85; Si56 3.76 5.49 14.91; Si58 7.86 5.52 14.86; H81 8.08 6.49 15.97; F84 5.60 2.64 15.89; Cl85 5.70 4.91 17.52; H86 6.67 5.01 15.93", "the path's end": "Si40 7.77 6.91 12.83; Si46 5.73 2.67 13.07; Si49 5.25 3.70 15.18; Si51 9.58 4.11 14.84; Si56 3.75 5.49 14.93; Si58 7.83 5.64 14.76; H81 7.72 6.46 16.00; F84 4.18 2.63 15.78; Cl85 6.54 3.60 16.81; H86 6.48 5.02 14.54"}, "run_times": ["search for the step's paths with the learned potential PET-MAD and D3(BJ) (86 atoms): 2,193 s on 16 vCPUs (AMD EPYC).", "starts for a second search with the learned potential PET-MAD and D3(BJ) (86 atoms): 206 s on 8 vCPUs (AMD EPYC).", "searches for saddles and their ends with a learned potential, and not DFT (86 atoms): 79 s on one shared H100.", "single points on a second search's paths with the learned potential PET-MAD and D3(BJ) (86 atoms): 23 s on 4 vCPUs (AMD EPYC).", "search for the lowest product with the learned potential PET-MAD and D3(BJ) (86 atoms): 200 s on 16 vCPUs (AMD EPYC).", "first guesses at the step's saddles with the learned potential PET-MAD and D3(BJ) (86 atoms): 214 s on 16 vCPUs (AMD EPYC).", "relaxations with a learned potential, and not DFT (86 atoms): 37 s on one shared H100.", "checks of the proposed structures with the learned potential PET-MAD and D3(BJ) (86 atoms): 17 s on 8 vCPUs (AMD EPYC).", "single points of a molecule or a capped cluster in HSE06-D3(BJ), ωB97M-V, r²SCAN+rVV10, in a triple-zeta basis, in PySCF, 5 runs (2 to 22 atoms): 6 to 230 s each on 8 vCPUs (AMD EPYC).", "CCSD(T) of a molecule or a capped cluster in a triple-zeta basis, with MP2 in a quadruple-zeta one, in PySCF, 4 runs (20 to 22 atoms): 279 to 824 s each on 16 vCPUs (AMD EPYC, Intel Xeon).", "CCSD(T) of a molecule or a capped cluster in a triple-zeta basis, with MP2 in a quadruple-zeta one, in PySCF (2 atoms): 8 s on 8 vCPUs (AMD EPYC)."]}